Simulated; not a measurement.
{"material": "amorphous P₉Se₅₁Te₄₀", "nominal_atomic_percent": {"P": 9.0, "Se": 51.0, "Te": 40.0}, "how_its_cells_were_made": "A learned potential (a NEP) cooled 6 melts of about 100 atoms (starting temperature 1200 K) at 0.7 K/ps, under 0.3 GPa, and another, PET-MAD, annealed them. VASP, in r²SCAN+rVV10 without spin, then relaxed each glass's atoms and volume at 0 K. The melts were cooled under a load, which was chosen to bring six trial glasses near their measured densities. So fast a quench leaves more disorder than a real glass has, and the composition may really crystallise or unmix.", "cells": 5, "density": {"method": "The volume that VASP's r²SCAN+rVV10 gave after the learned potential's quench.", "known_error": "It was about 4% under the measured density in 32 chalcogenide glasses and films.", "g_per_cm3": 4.85}, "thermal_conductivity": {"method": "Calculated by the harmonic theory of Allen and Feldman, in r²SCAN+rVV10 without spin, by our plane-wave PAW DFT code. That relaxed each cell's atoms again at its volume, to 0.003 eV/Å, and found its force constants by perturbation theory, at 300 eV and Γ. They were interpolated to 4×4×4 wavevectors, with the long-ranged forces of the Born charges. Those forces are left out in cells 1, 2 and 4, where the filled and empty levels at that k-point, which may be a defect's, lie within 0.5 eV, and the levels there are smeared by 0.05 eV. A mode's diffusivity sums its couplings to the others by the heat flux, and we gave that sum's delta function a Gaussian's standard deviation of 0.31 to 0.33 meV, which is four spacings of the lower half of the modes. The modes have Bose–Einstein statistics, and the structure is frozen at every temperature. Anharmonicity, the long free paths of sound waves, any electrons' heat and a film's interfaces are left out.", "known_error": "It usually reads low, and it failed its check on changes. For about 35 chalcogenide glasses and films at room temperature, it gave a median of about 0.75 of the measured value, and 0.6 to 1.15 for eight in ten. Most bulk selenides read about 0.7, as did Ge₂Sb₂Te₅, the best-measured film, while one laboratory's films and two Te-rich glasses mostly read high. It followed the changes among bulk Ge–Ga–Se glasses, but among like tellurides it did worse than assuming none. Other temperatures are unchecked, and many such glasses soften or crystallise below 600 K.", "numerical_tests": "In tests on about ten chalcogenide cells, another k-point moved the value at 300 K by up to 4%, and the recommended 500 eV by about 1% at most. Leaving out the Born charges' forces lowered it by 2 to 6%. VASP's force constants, with our own sum, gave 7% more in one cell. Twice the atoms moved GeSe₂'s by −1 ± 3%.", "cautions": ["Some of these results are doubtful; see the notes after them."], "at_300_k_w_per_m_k": 0.138, "its_standard_error_over_the_cells": 0.005, "by_cell_at_300_k_w_per_m_k": {"1": 0.136, "2": 0.146, "3": 0.153, "4": 0.122, "5": 0.134}, "thermal_diffusivity_at_300_k_mm2_per_s": 0.113, "by_temperature_w_per_m_k": {"100 K": 0.13, "150 K": 0.135, "200 K": 0.137, "250 K": 0.138, "300 K": 0.138, "400 K": 0.139, "500 K": 0.139, "600 K": 0.139}, "notes_on_the_results": {"cautions": ["In cells 2, 3 and 5, some interpolated modes away from Γ are imaginary, and are left out.", "In cell 2, halving or doubling the Gaussian changes the value at 300 K by 15%.", "In cell 2, halving or doubling the Gaussian changes the value at 100 K by 17%."]}}, "minimum_thermal_conductivity": {"method": "Cahill and Pohl's formula, for comparison, with the speeds of sound from Voigt's averages of VASP's r²SCAN+rVV10 elastic constants. For those a learned potential proposed how the ions follow a strain.", "known_error": "It reads high. For about 35 chalcogenides, the value at 300 K was a median 1.3 times the measured one, and 1.1 to 2.1 for eight in ten. Such cells' Young's moduli average about 14% under the measured ones, so the speeds are probably a little low.", "longitudinal_and_transverse_speeds_km_per_s": [2.13, 1.15], "at_300_k_w_per_m_k": 0.24, "at_high_temperature_w_per_m_k": 0.24}, "thermodynamics": {"method": "Our harmonic sums over the same r²SCAN+rVV10 modes of our DFT code, at constant volume.", "known_error": "They weren't checked against measurements. They leave out anharmonicity, expansion, the glass transition and the configurational entropy.", "heat_capacity_j_per_g_k": {"100 K": 0.199, "150 K": 0.227, "200 K": 0.241, "250 K": 0.249, "300 K": 0.253, "400 K": 0.258, "500 K": 0.261, "600 K": 0.262}, "vibrational_entropy_at_300_k_j_per_k_and_mole_of_atoms": 45.5, "zero_point_energy_mev_per_atom": 23.6}, "vibrations": {"method": "Our sums over the same harmonic r²SCAN+rVV10 modes and Allen–Feldman diffusivities of our DFT code, with the cells pooled. A participation ratio is 1 where all atoms share a mode's energy equally.", "known_error": "They weren't checked against measurements. In four cells of various glasses, VASP's wavenumbers agreed within about 5 cm⁻¹ (root mean square). So small a cell describes the lowest band poorly, and overstates a localised mode's participation ratio.", "columns": ["per cent of the modes", "their mean diffusivity in mm²/s", "per cent of the conductivity at 300 K", "their mean participation ratio at Γ", "per cent of the infrared intensity at Γ, by the Born charges of cells 3 and 5"], "by_wavenumber_per_cm": {"0 to 50": [22.1, 0.273, 56.0, 0.44, 9.5], "50 to 100": [30.0, 0.125, 34.5, 0.39, 20.6], "100 to 150": [16.0, 0.046, 6.7, 0.19, 21.6], "150 to 200": [13.0, 0.019, 2.2, 0.09, 13.9], "200 to 250": [9.0, 0.007, 0.5, 0.06, 4.9], "250 to 300": [1.7, 0.001, 0.0, 0.02, 3.5], "300 to 350": [2.5, 0.003, 0.1, 0.03, 8.1], "350 to 400": [2.9, 0.002, 0.0, 0.02, 6.9], "400 to 450": [1.7, 0.003, 0.0, 0.02, 5.7], "450 to 500": [0.9, 0.003, 0.0, 0.02, 2.7], "500 to 550": [0.1, 0.006, 0.0, 0.01, 2.6]}}, "notes_on_the_results": {"remarks": ["One melt gave no relaxation. The relaxation stalled."]}, "run_times": ["r²SCAN+rVV10 relaxation, perturbation theory and Allen–Feldman sums in our DFT code, 3 runs (97 to 101 atoms): 970 to 1,098 s each on 16 vCPUs (AMD EPYC).", "r²SCAN+rVV10 relaxation, perturbation theory with a field and Allen–Feldman sums in our DFT code, 2 runs (103 atoms): 2,230 to 4,014 s each on 16 vCPUs (AMD EPYC)."]}